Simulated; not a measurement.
{"formula": "TiNb3Mo", "space_group": "Cm", "property": "orbital make-up of the electronic states", "method": {"name": "r²SCAN, with Löwdin's projections of the states", "program": "our DFT code", "known_error": "In our tests on 61 crystals, our DFT code and VASP agreed within 0.05 eV on a centre and 1 point on a share nine times in ten, but another choice of orbitals often changes a share by 10 to 60% of itself, and typically moves a centre by 0.1 eV, or by 0.3 for an early metal's d and 0.7 for a metal's p."}, "notes": ["Our DFT code projects the states on free atoms' orbitals, made orthogonal by Löwdin's method, and our own script averages over energy, so counts and shares are approximate.", "A shell's centre is the mean energy of the middle 80% of its filled states, over all its element's atoms, and its marks are the means around their 10% and 90% points. Its count includes its share of the bonds, so a formally empty shell has one too.", "Energies are from the Fermi level, and states are counted down to −17 eV. A shell may have gaps between its marks, so its centre is a mean and needn't be a level. Weight in a distant band can pull a mark far out, and the centre too.", "Densities of states are of both spins, and are converged to about 5%, except beside narrow peaks and in dips. Those at the Fermi level are averaged over about 0.1 eV, so beside a steep edge they take in its tail.", "The rest of the states lies in shells that aren't named, such as most elements' outer s, or in no orbital, as between the atoms. Most metals' empty p shells aren't projected on, so their neighbours' counts and shares take in part of that weight."], "structure": {"cell": {"a": 13.571, "b": 4.523, "c": 2.842, "beta": 98.77}, "sites": [["Ti", "2a", 0, 0, 0], ["Nb", "2a", 0.1929, 0, 0.7438], ["Nb", "2a", 0.4012, 0, 0.5413], ["Nb", "2a", 0.7962, 0, 0.1803], ["Mo", "2a", 0.5965, 0, 0.3801]], "relaxed_in": "r²SCAN", "starting_structure": "a calculated one from the Alexandria database"}, "values": {"filled_shells": {"Ti 3d": {"electrons_per_atom": 2.8, "centre_eV": -1.42, "lower_mark_eV": -3.1, "upper_mark_eV": -0.2}, "Nb 4d": {"electrons_per_atom": 4.3, "centre_eV": -1.76, "lower_mark_eV": -3.4, "upper_mark_eV": -0.4}, "Mo 4d": {"electrons_per_atom": 5.3, "centre_eV": -1.95, "lower_mark_eV": -3.4, "upper_mark_eV": -0.6}}, "states_at_the_fermi_level_per_eV_per_atom": 1.12, "mean_states_per_eV_per_atom_in_ranges_from_the_fermi_level": {"−1.5 to 0 eV": 1.36, "−0.3 to 0 eV": 1.21, "0 to 0.3 eV": 1.12, "0 to 1.5 eV": 0.7}, "shares_at_the_fermi_level_percent": {"Nb 4d": 49, "Ti 3d": 24, "Mo 4d": 12, "the rest": 15}, "states_at_the_fermi_level_per_eV_per_atom_of_its_element": {"Ti 3d": 1.35, "Nb 4d": 0.92, "Mo 4d": 0.66}}, "ground_state": {"method": "r²SCAN", "program": "our DFT code", "energy_above_hull_meV_per_atom": 27, "magnetic_order": "none"}, "notes_on_the_results": {"notes": ["Within 1.5 eV of the Fermi level the density of states, per eV and atom and averaged over about 0.1 eV, is highest (1.69) at the lower end of that range. Within 1.5 eV of the Fermi level it is lowest (0.49) at +1.05 eV."]}, "run_times": {"this_property": ["Our DFT code, r²SCAN single point with density of states (5 atoms, 832 k-points, 5,175-point k-mesh for the density of states): 43 s on 16 vCPUs (AMD EPYC)."]}}